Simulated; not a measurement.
{"formula": "BaO", "space_group": "Fm-3m", "property": "the optical frequencies, with the atoms that move in each", "method": {"name": "lattice dynamics at Γ, starting from the crystal as relaxed in r²SCAN+D3", "program": "our DFT code", "run_in": "r²SCAN+D3", "as_run": ["Our DFT code calculated the vibrations at Γ by perturbation theory in r²SCAN+D3, for the relaxed crystal."], "in_general": "The harmonic frequencies at the zone centre of the primitive cell are calculated in the ground state's own method and magnetic order, for a metal or an insulator. They leave out the longitudinal shift, anharmonicity and the rest of the zone, so they can't show that a crystal is stable. Against 15 or more crystals' measurements, r²SCAN's and HSE06's highest frequency was typically 2 or 3% off, more if soft. Our DFT code gives the force constants, or VASP the forces on displaced atoms, from which our own scripts take them. The scripts impose the crystal's symmetry and the acoustic sum rule, and find the modes."}, "notes": ["Our DFT code calculated the vibrations at Γ by perturbation theory in r²SCAN+D3, for the relaxed crystal."], "values": {"lowest_optical_vibration_at_Γ_in_cm⁻¹": 110, "highest_vibration_at_Γ_without_the_longitudinal_shift_in_cm⁻¹": 110}, "structure": {"cell": {"a": 5.524}, "sites": [["Ba", "4a", 0, 0, 0], ["O", "4b", 0.5, 0.5, 0.5]], "relaxed_in": "r²SCAN+D3", "starting_structure": "a measured one from the Crystallography Open Database"}, "notes_on_the_results": {"notes": ["Optical vibrations at Γ in cm⁻¹: 110 (×3). Its kinetic energy is 90% O and 10% Ba. In a polar crystal these are the transverse frequencies.", "Each element's frequency in cm⁻¹, if one of its atoms moved in every primitive cell, all in step, with the other atoms held, as a root mean square over sites and directions: Ba 35 and O 104. That leaves out the forces between an atom and its own copies, the nearest 3.9 Å away, so an atom that moved alone could be far faster. The root mean square of all the frequencies at Γ, with the three acoustic ones as zero, is 78 cm⁻¹."]}, "run_times": {"this_calculation": ["Our DFT code, r²SCAN+D3 DFPT Γ-point phonons with their ground state (2 atoms, 7×7×7 k-mesh): 5 s on 4 vCPUs (Intel Xeon)."]}}